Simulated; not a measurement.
{"material": "amorphous SiO₂/largely crystalline HfO₂ with an oxide layer of 50% In and 50% La, at 10.9×10¹⁴ cations/cm²", "family": "thinner and thicker dipole layers between amorphous silica and largely crystalline hafnia", "design": {"dopant": "In", "codopant": "La", "share": 50, "cations": 12}, "added_cations_1e14_per_cm2": {"In": 5.44, "La": 5.44}, "method": "Learned potentials made this structure. NEP89 quenched the two films, and PET-MAD relaxed them, and then, with every mass set to 25 u, melted the middle of the stack at 5000 K, held it at 3200 K for 4.5 ps, cooled it to 1400 K in 9 ps and then to 100 K, and relaxed it. r²SCAN at 500 eV (PAW, Γ point, dipole correction) then relaxed it for up to 12 steps, towards 0.12 eV/Å. Atoms tagged 0 stayed where the potentials put them, and those tagged 2 moved as one body. The undoped stacks' and crystalline oxides' values were calculated beforehand in the DFT code, with the same PAW files. A threshold shift is the vacuum step of a blank, which is the same stack with a layer of HfO₂, less this stack's. The blank's layer has as many cations as this one. What HSE06 adds to the blank is taken from a blank with eight. No cell was tested for whether bonds still join the silica to the hafnia.", "check_against_measurements": "At this dose the method failed its check. With La, Al and Y, mean shifts from the blank were 0.37 V off, where predicting no shift gives 0.29, though the three came out in the measured order. From the stack with no layer, which wasn't the check's zero, they were 0.20 V off. The measured values were interpolated or scaled from other doses, and the other elements and quantities are unchecked at this one. No measured shift was compared for In. Measured with La alone, in other stacks: −55 mV for each 10¹⁴/cm² (Suarez-Segovia et al., IEEE Electron Device Letters), and −0.35 V from a cap of unknown dose (Sato et al., VLSI Symposium 2008).", "limits": "There is no silicon channel, gate metal or fixed charge, and the layer was put at the interface by hand. The potentials have no explicit long-range electrostatics. PET-MAD's energies favour large dipoles more than r²SCAN's do, so it probably exaggerates differences between layers. The slab's free faces can set its gap. The melt's height is fixed by an assumed volume for each oxide, which the added thickness mostly repeats.", "note": "This is one small glass. Its step scatters from glass to glass by 0.6 to 1.2 V, depending on the layer, so only the mean of many is a prediction. A state's shares are as the DFT code divides it among the atoms, and another division would give other shares.", "zero_of_the_shifts": "The blank only adds HfO₂ to HfO₂, which should shift nothing, yet its vacuum step lies 0.41 ± 0.05 V from that of the stack with no layer, for an unknown cause. So the zero of these shifts is unsure by about that much, and those from the blank were mostly more negative than the measured ones.", "threshold_shift_of_all_cells_V": {"mean": -0.712, "standard_error": 0.066, "cells": 126, "mean_from_the_stack_with_no_layer": -0.309}, "r2SCAN": {"vacuum_step_hafnia_less_silica_eV": -0.1, "slab_gap_eV": 3.353, "highest_filled_state_shares": {"O": 0.95, "Si": 0.0, "Hf": 0.03, "La": 0.0, "In": 0.01}, "lowest_empty_state_shares": {"O": 0.58, "Si": 0.03, "Hf": 0.03, "La": 0.08, "In": 0.28}, "threshold_shift_V": -0.461, "largest_force_left_eV_per_angstrom": 0.095, "dopants": {"In": {"effective_coordination_number": 5.36, "oxygen_bond_angstrom": 2.169, "share_of_its_oxygens_on_Si": 0.3, "share_of_its_oxygens_on_Hf": 0.67}, "La": {"effective_coordination_number": 5.77, "oxygen_bond_angstrom": 2.467, "share_of_its_oxygens_on_Si": 0.53, "share_of_its_oxygens_on_Hf": 0.5}}, "Si_O_Si_bridges": 38, "oxygens_on_one_Si": 20, "O_O_bonds": 0}, "structure_from_the_learned_potentials": {"cell_angstrom": [10.5, 10.5, 31.0], "elements": "O O Si Si Si O O O Si O O Si O O Si O Si O Si Si O O O O O Si O Si O O O O Si O Si Si O O Si O O O O Si O O O O O O Si O O Si O O O O O O Si O Si O Si Si O O O Si Si O O O O O O O Hf O O Hf O Hf O Hf Hf O Hf O Hf Hf O O Hf O O O Hf O O O O O O Hf O O Hf O O Hf O O Hf O Hf O Hf O Hf Hf Hf O Hf O Hf O O O Hf O O O O O O O O O Hf O O Hf La O O O In O O La O In O O La O In O O O O In La O La In In O O O O La", "tags": "111000111001100110111010000111100000001000100111101011110011111010111000221111211121221112211211222122211221112111112111122122111212121122111112111111111111111111111111111111", "positions_angstrom": [[5.877, 8.987, 10.754], [8.022, 3.278, 11.771], [1.009, 6.396, 11.46], [5.177, 0.056, 7.118], [10.236, 8.836, 7.504], [8.065, 0.122, 8.818], [9.283, 9.976, 15.98], [1.906, 0.082, 10.758], [8.728, 0.057, 14.517], [1.141, 4.42, 7.898], [4.697, 5.555, 5.938], [3.01, 3.554, 17.363], [9.274, 5.713, 14.379], [2.021, 5.082, 5.533], [1.091, 3.98, 6.332], [0.682, 8.687, 14.325], [2.036, 8.335, 13.526], [6.965, 6.523, 7.081], [9.222, 10.201, 9.851], [4.896, 4.866, 9.786], [1.224, 6.247, 9.849], [5.476, 10.496, 8.681], [8.239, 6.954, 9.459], [4.266, 1.364, 6.719], [8.49, 2.088, 7.089], [3.159, 6.142, 6.064], [2.283, 10.496, 5.748], [5.557, 0.04, 10.31], [1.9, 7.601, 12.088], [10.158, 1.01, 10.084], [5.203, 6.353, 10.454], [9.384, 10.019, 6.708], [2.674, 8.983, 6.262], [4.204, 9.258, 6.839], [2.622, 1.268, 6.732], [8.585, 3.684, 6.745], [8.774, 4.814, 7.925], [2.877, 6.382, 7.651], [1.351, 1.245, 9.738], [6.706, 0.15, 6.512], [2.934, 7.616, 5.38], [1.292, 8.655, 7.093], [7.368, 0.818, 15.101], [8.154, 0.487, 7.24], [1.854, 2.555, 6.153], [8.69, 9.191, 11.008], [3.295, 4.75, 9.568], [8.119, 9.182, 13.857], [4.588, 4.677, 13.84], [9.471, 7.399, 7.312], [6.553, 2.665, 11.545], [7.084, 4.106, 6.154], [7.379, 7.042, 11.794], [10.268, 4.639, 15.115], [6.622, 1.194, 10.766], [5.274, 7.57, 12.941], [10.009, 3.853, 5.899], [5.543, 4.683, 8.302], [2.918, 9.685, 13.174], [1.345, 5.105, 12.384], [8.655, 7.547, 10.907], [5.863, 2.348, 12.997], [2.848, 0.412, 12.035], [2.164, 1.002, 8.291], [5.811, 7.504, 11.425], [2.068, 5.464, 8.714], [4.42, 0.979, 15.188], [2.299, 1.645, 12.916], [1.424, 2.71, 10.318], [8.352, 6.4, 7.944], [6.032, 5.204, 6.828], [10.206, 9.215, 9.085], [9.2, 3.326, 23.976], [1.694, 10.186, 23.357], [9.613, 1.729, 21.99], [3.649, 8.339, 17.908], [7.888, 9.089, 18.527], [1.925, 9.95, 20.262], [3.137, 8.587, 23.805], [7.834, 5.417, 18.041], [7.471, 4.458, 22.032], [0.425, 0.043, 21.711], [9.779, 8.67, 25.62], [5.71, 3.706, 22.734], [1.725, 1.591, 25.282], [2.906, 1.55, 23.619], [7.564, 0.111, 17.153], [4.826, 5.734, 22.753], [7.722, 3.532, 17.314], [3.954, 3.368, 23.772], [8.512, 1.407, 23.771], [3.248, 8.483, 19.964], [1.784, 1.662, 21.739], [6.636, 4.742, 24.516], [5.848, 0.006, 22.494], [3.784, 0.772, 19.098], [9.591, 7.02, 23.734], [7.038, 7.733, 25.547], [5.762, 6.606, 24.595], [2.747, 8.016, 21.909], [9.705, 10.161, 23.48], [1.33, 3.542, 23.482], [1.806, 8.638, 25.436], [10.144, 5.172, 22.155], [9.716, 3.708, 19.914], [0.451, 6.913, 25.195], [1.548, 6.802, 23.497], [4.568, 1.421, 21.782], [5.709, 7.33, 21.622], [2.25, 5.07, 21.708], [1.717, 5.017, 25.505], [5.33, 2.001, 19.806], [4.855, 3.81, 20.848], [5.923, 9.346, 16.485], [1.89, 1.395, 19.402], [10.306, 8.65, 21.338], [8.545, 5.23, 23.736], [2.264, 10.182, 16.508], [3.373, 4.928, 19.939], [6.528, 3.764, 15.725], [0.802, 6.807, 21.534], [2.848, 5.163, 23.796], [0.337, 3.375, 25.176], [4.988, 9.106, 20.857], [8.207, 8.529, 24.142], [9.721, 1.41, 25.464], [8.542, 8.365, 20.291], [9.633, 6.626, 20.054], [7.035, 3.252, 19.282], [7.204, 10.323, 24.14], [5.059, 2.836, 14.727], [9.741, 5.2, 25.517], [10.451, 0.798, 19.767], [5.222, 8.378, 23.358], [7.231, 6.854, 23.114], [7.482, 9.005, 21.871], [3.767, 6.753, 24.857], [4.133, 0.01, 24.043], [1.917, 2.319, 17.512], [1.837, 3.381, 19.912], [0.582, 3.477, 21.538], [6.677, 2.005, 23.198], [6.864, 0.911, 20.669], [0.513, 10.26, 25.07], [0.221, 5.544, 18.169], [2.561, 5.04, 17.906], [5.556, 3.715, 10.731], [2.888, 7.417, 14.62], [8.618, 1.85, 19.957], [5.996, 1.217, 17.827], [1.128, 5.416, 15.58], [6.818, 5.731, 13.942], [7.08, 6.967, 20.151], [2.652, 5.245, 14.165], [9.539, 4.085, 16.485], [4.515, 6.606, 20.005], [5.715, 9.671, 14.145], [9.812, 0.921, 13.723], [8.067, 5.034, 20.169], [0.306, 3.361, 14.292], [9.938, 6.834, 11.558], [4.326, 0.426, 11.339], [8.611, 1.723, 17.751], [9.334, 7.82, 15.235], [1.377, 1.237, 15.084], [7.246, 7.103, 15.652], [6.246, 7.304, 17.772], [1.977, 8.147, 16.505], [4.252, 0.032, 17.16], [1.842, 6.773, 19.771], [3.336, 3.516, 15.767], [0.074, 7.509, 16.962], [4.239, 3.411, 18.438], [10.367, 2.862, 12.04]]}, "structure_after_r2SCAN": {"cell_angstrom": [10.5, 10.5, 31.0], "elements": "O O Si Si Si O O O Si O O Si O O Si O Si O Si Si O O O O O Si O Si O O O O Si O Si Si O O Si O O O O Si O O O O O O Si O O Si O O O O O O Si O Si O Si Si O O O Si Si O O O O O O O Hf O O Hf O Hf O Hf Hf O Hf O Hf Hf O O Hf O O O Hf O O O O O O Hf O O Hf O O Hf O O Hf O Hf O Hf O Hf Hf Hf O Hf O Hf O O O Hf O O O O O O O O O Hf O O Hf La O O O In O O La O In O O La O In O O O O In La O La In In O O O O La", "tags": "111000111001100110111010000111100000001000100111101011110011111010111000221111211121221112211211222122211221112111112111122122111212121122111112111111111111111111111111111111", "positions_angstrom": [[5.819, 9.081, 10.778], [7.937, 3.391, 11.68], [0.938, 6.463, 11.37], [5.177, 0.056, 7.118], [10.236, 8.836, 7.504], [8.065, 0.122, 8.818], [9.153, 10.167, 15.748], [1.862, 0.103, 10.711], [8.559, 0.184, 14.283], [1.141, 4.42, 7.898], [4.697, 5.555, 5.938], [2.73, 3.718, 17.126], [9.093, 5.856, 14.14], [2.021, 5.082, 5.533], [1.091, 3.98, 6.332], [0.585, 8.803, 14.158], [1.956, 8.41, 13.413], [6.965, 6.523, 7.081], [9.228, 10.215, 9.838], [4.864, 4.923, 9.757], [1.178, 6.297, 9.768], [5.476, 10.496, 8.681], [8.176, 6.983, 9.432], [4.266, 1.364, 6.719], [8.49, 2.088, 7.089], [3.159, 6.142, 6.064], [2.283, 10.496, 5.748], [5.514, 0.119, 10.297], [1.836, 7.665, 11.98], [10.142, 1.042, 10.023], [5.159, 6.44, 10.339], [9.384, 10.019, 6.708], [2.674, 8.983, 6.262], [4.204, 9.258, 6.839], [2.622, 1.268, 6.732], [8.585, 3.684, 6.745], [8.774, 4.814, 7.925], [2.877, 6.382, 7.651], [1.325, 1.275, 9.704], [6.706, 0.15, 6.512], [2.934, 7.616, 5.38], [1.292, 8.655, 7.093], [7.191, 0.927, 14.863], [8.154, 0.487, 7.24], [1.854, 2.555, 6.153], [8.652, 9.231, 10.981], [3.268, 4.768, 9.579], [7.974, 9.288, 13.652], [4.401, 4.733, 13.622], [9.471, 7.399, 7.312], [6.49, 2.739, 11.481], [7.084, 4.106, 6.154], [7.289, 7.111, 11.738], [10.048, 4.779, 14.913], [6.584, 1.278, 10.693], [5.126, 7.582, 12.838], [10.009, 3.853, 5.899], [5.543, 4.683, 8.302], [2.894, 9.719, 13.061], [1.242, 5.16, 12.266], [8.581, 7.594, 10.874], [5.777, 2.396, 12.896], [2.785, 0.482, 11.982], [2.164, 1.002, 8.291], [5.727, 7.565, 11.358], [2.068, 5.464, 8.714], [4.193, 1.07, 14.995], [2.205, 1.7, 12.845], [1.4, 2.751, 10.232], [8.352, 6.4, 7.944], [6.032, 5.204, 6.828], [10.206, 9.215, 9.085], [8.896, 3.518, 23.704], [1.39, 10.378, 23.086], [9.325, 1.923, 21.723], [3.463, 8.494, 17.664], [7.663, 9.28, 18.279], [1.624, 10.121, 19.995], [2.832, 8.779, 23.534], [7.533, 5.588, 17.812], [7.171, 4.634, 21.77], [0.135, 0.225, 21.447], [9.474, 8.862, 25.349], [5.413, 3.895, 22.487], [1.421, 1.784, 25.01], [2.602, 1.742, 23.348], [7.359, 0.282, 16.908], [4.52, 5.925, 22.494], [7.463, 3.704, 17.109], [3.65, 3.56, 23.5], [8.207, 1.599, 23.5], [2.96, 8.669, 19.707], [1.493, 1.849, 21.46], [6.331, 4.935, 24.245], [5.549, 0.189, 22.241], [3.502, 0.949, 18.855], [9.287, 7.212, 23.463], [6.733, 7.925, 25.276], [5.458, 6.799, 24.324], [2.468, 8.202, 21.64], [9.401, 10.354, 23.209], [1.025, 3.734, 23.211], [1.502, 8.83, 25.164], [9.846, 5.36, 21.885], [9.421, 3.9, 19.642], [0.147, 7.105, 24.924], [1.244, 6.994, 23.226], [4.267, 1.606, 21.515], [5.401, 7.512, 21.361], [1.944, 5.266, 21.428], [1.413, 5.209, 25.234], [5.051, 2.168, 19.561], [4.564, 3.992, 20.592], [5.729, 9.503, 16.262], [1.597, 1.556, 19.143], [10.021, 8.832, 21.09], [8.24, 5.422, 23.465], [1.981, 10.344, 16.423], [3.093, 5.096, 19.691], [6.269, 3.868, 15.532], [0.505, 6.996, 21.262], [2.544, 5.355, 23.525], [0.032, 3.567, 24.905], [4.7, 9.289, 20.579], [7.903, 8.722, 23.87], [9.416, 1.602, 25.192], [8.261, 8.564, 20.052], [9.344, 6.815, 19.8], [6.746, 3.422, 19.048], [6.9, 10.515, 23.868], [4.824, 2.92, 14.527], [9.437, 5.393, 25.245], [10.163, 0.987, 19.507], [4.917, 8.57, 23.087], [6.923, 7.048, 22.84], [7.201, 9.205, 21.619], [3.462, 6.945, 24.586], [3.828, 0.203, 23.772], [1.611, 2.513, 17.258], [1.54, 3.566, 19.64], [0.287, 3.666, 21.266], [6.364, 2.193, 22.953], [6.584, 1.086, 20.427], [0.208, 10.452, 24.798], [-0.044, 5.694, 17.942], [2.315, 5.216, 17.654], [5.488, 3.788, 10.71], [2.764, 7.501, 14.536], [8.332, 2.028, 19.713], [5.761, 1.352, 17.598], [0.902, 5.543, 15.389], [6.639, 5.764, 13.814], [6.798, 7.175, 19.903], [2.488, 5.332, 14.047], [9.259, 4.276, 16.266], [4.221, 6.781, 19.763], [5.551, 9.754, 13.956], [9.629, 1.027, 13.448], [7.782, 5.228, 19.929], [0.05, 3.459, 14.142], [9.874, 6.887, 11.482], [4.274, 0.539, 11.293], [8.359, 1.902, 17.512], [9.14, 7.954, 15.013], [1.104, 1.338, 14.965], [7.047, 7.241, 15.435], [5.993, 7.489, 17.544], [1.737, 8.298, 16.349], [4.028, 0.164, 16.951], [1.554, 6.977, 19.49], [3.082, 3.652, 15.536], [-0.175, 7.663, 16.747], [3.967, 3.548, 18.177], [10.255, 2.981, 11.89]]}, "run_times": ["melt and quench of 2 cells with the learned potential PET-MAD, 64 runs (174 atoms): 2,218 to 4,965 s each on 4 vCPUs (AMD EPYC, Intel Xeon).", "r²SCAN relaxation, 128 runs (174 atoms): 149 to 1,180 s each on 16 vCPUs (AMD EPYC, Intel Xeon).", "HSE06 single point, 4 runs (174 atoms): 470 to 795 s each on 16 vCPUs (AMD EPYC, Intel Xeon)."]}